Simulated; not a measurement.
{"formula": "TlAuBr3", "space_group": "Cmc2_1", "property": "plasma frequency and Fermi velocity", "method": {"name": "r²SCAN+rVV10", "program": "The DFT code and BoltzTraP2 26.3.1", "known_error": "In our tests on 28 metals, its plasma frequencies missed the measured ones by 13% in the median and were mostly too high, most of all in the magnets Fe and FeSn, at 1.7 and 2.6 times the measured."}, "notes": ["BoltzTraP2 interpolated the bands from 285 irreducible k-points. The sums over the Fermi surface are at 300 K, without spin–orbit coupling. The plasma frequency is Drude's, unscreened. All electrons are taken to have one mean free path λ, which isn't calculated. Correlations that make electrons heavier are left out."], "caution": "Some of these results are doubtful; see the notes after them.", "values": {"plasma_frequency_eV": 2.88, "rms_fermi_velocity_1e5_m_per_s": 9.77, "resistivity_times_mean_free_path_1e-16_ohm_m2": 57.8, "lowest_plasma_frequency_eV": 0.17, "highest_plasma_frequency_eV": 4.98, "resistivity_times_mean_free_path_along_best_axis_1e-16_ohm_m2": 19.4, "resistivity_times_mean_free_path_along_worst_axis_1e-16_ohm_m2": null}, "structure": {"cell": {"a": 5.257, "b": 16.751, "c": 7.148}, "sites": [["Tl", "4a", 0, 0.1136, 0], ["Au", "4a", 0, 0.376, -0.014], ["Br", "4a", 0, 0.1099, 0.4741], ["Br", "4a", 0, 0.2841, 0.7198], ["Br", "4a", 0, 0.4607, 0.2653]], "relaxed_in": "r²SCAN+rVV10", "starting_structure": "a calculated one from the Alexandria database"}, "ground_state": {"method": "r²SCAN+rVV10", "program": "dft", "energy_above_hull_meV_per_atom": 28, "magnetic_order": "none"}, "notes_on_the_results": {"notes": ["The plasma frequency is 4.98 eV along a, 0.32 along c and 0.17 along b, with a root mean square of 2.88. On their own k-mesh, these sums have 0.10 states per eV and atom at the Fermi level.", "The resistivity times λ is 19.4 × 10⁻¹⁶ Ω m² along a, 4600 along c and 18000 along b, with a harmonic mean of 57.8. A product of over 999 isn't given as a value, since it is only rough, and the k-mesh's noise can make it far too low.", "A plasma frequency under 0.2 eV may be mostly the k-mesh's noise.", "Its free electrons move almost only along one direction. Such a metal often opens a gap by a Peierls distortion, which needs a larger cell or less symmetry than the relaxation allows.", "The remaining notes are on the crystal's structure and ground state.", "The crystal's strongest bonds, judged by their lengths, formed layers before its relaxation, and now form a three-dimensional network.", "The crystal lies 28 meV per atom above another structure of this formula, one built by analogy with a form of KAuI₃, in space group P2_1/c.", "In our runs, under 1% of the halogen-rich crystals that began from a measured structure were metals without moments. So the real crystal may distort, split its valences or take moments, and have a gap, though HSE06 seldom opened one in such a metal's own structure."]}, "run_times": {"this_property": ["r²SCAN+rVV10 single point with band energies, 5 runs (10 atoms, 144 k-points): from 10 s (bands at 136 k-points) to 38 s (bands at 320 k-points) on 16 vCPUs, summing to 1.9 min.", "BoltzTraP2, band interpolation and Boltzmann transport, 3 runs (10 atoms, 2 bands): from 2 s (51 irreducible k-points) to 3 s (285 irreducible k-points) on 4 vCPUs (AMD EPYC), summing to 7 s.", "Together these used 31 vCPU-minutes."]}}